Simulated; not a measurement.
{"formula": "HfZrTiNi3PdAs4", "space_group": "Pm", "property": "relaxed structure and formation energy", "method": {"name": "r²SCAN", "program": "dft", "known_error": "On compounds other than oxides and halides in our tests, it missed measured formation enthalpies by 0.06 eV per atom and volumes by 1.6% on average. Its competing phases and elements may have used any of our builds. Put on one zero, their energies agreed within 0.13 meV per atom in nine of ten, but about one magnetic run in fifty ended in another state."}, "notes": ["A learned potential took the relaxation's first steps, and DFT finished it. No distortion of lower symmetry was looked for, except any that an order of spins or orbitals brings, so the crystal may be unstable against one.", "The values with spin–orbit coupling rest on a further run, with no atom moved. All the others leave it out.", "The hull is built from a list of measured and predicted phases of these elements, in the same method. Most of those were relaxed by a learned potential and then loosely by DFT, which in a few left the potential's cell as it was.", "In our tests the cohesive energies of 22 transition metals missed by 0.4 eV per atom on average, and a compound carries its elements' errors in proportion.", "The states at the Fermi level are averaged over about 0.1 eV.", "A label such as Ni1 counts that element's sites, in the structure's order.", "The formation energy is relative to hcp Hf, ω-Zr (lower in r²SCAN than its usual form), ω-Ti (lower in r²SCAN than its usual form), ferromagnetic fcc Ni, fcc Pd (ferromagnetic in r²SCAN, unlike the real metal; the moments lower that metal by about 10 meV per Pd atom) and black As (not its usual form).", "Our list of phases has no other structure of this formula, so none was compared."], "structure": {"cell": {"a": 6.364, "b": 3.797, "c": 7.242, "beta": 90.84}, "sites": [["Hf", "1a", 0, 0, 0], ["Zr", "1b", 0.0686, 0.5, 0.6178], ["Ti", "1b", 0.5617, 0.5, 0.483], ["Ni", "1a", 0.9046, 0, 0.3637], ["Ni", "1b", 0.1541, 0.5, 0.2509], ["Ni", "1b", 0.6832, 0.5, 0.8688], ["Pd", "1a", 0.3891, 0, 0.7483], ["As", "1a", 0.2931, 0, 0.3998], ["As", "1a", 0.7728, 0, 0.6748], ["As", "1b", 0.3028, 0.5, 0.9558], ["As", "1b", 0.7659, 0.5, 0.1902]], "relaxed_in": "r²SCAN", "before_relaxation": {"source": "a calculated one from the Open Quantum Materials Database", "space_group": "Pm", "cell": {"a": 6.362, "b": 3.816, "c": 7.313, "beta": 90.67}, "sites": [["Hf", "1a", 0, 0, 0], ["Zr", "1b", 0.0712, 0.5, 0.6185], ["Ti", "1b", 0.564, 0.5, 0.4854], ["Ni", "1a", 0.9027, 0, 0.3638], ["Ni", "1b", 0.1562, 0.5, 0.2504], ["Ni", "1b", 0.6843, 0.5, 0.8701], ["Pd", "1a", 0.3905, 0, 0.7491], ["As", "1a", 0.2974, 0, 0.3995], ["As", "1a", 0.7749, 0, 0.6753], ["As", "1b", 0.3049, 0.5, 0.9562], ["As", "1b", 0.7622, 0.5, 0.1905]]}}, "values": {"formation_energy_eV_per_atom": -0.807, "energy_above_hull_meV_per_atom": 28, "cohesive_energy_eV_per_atom": 5.01, "band_gap_eV": 0.0, "states_at_fermi_level_per_eV_per_atom": 0.15, "unenhanced_sommerfeld_coefficient_mJ_per_K2_per_mol_of_atoms": 0.34, "density_g_per_cm3": 8.54, "volume_Å3_per_atom": 15.91, "magnetic_order": "none", "formation_energy_with_spin_orbit_eV_per_atom": -0.806, "band_gap_with_spin_orbit_eV": 0.0, "states_at_fermi_level_with_spin_orbit_per_eV_per_atom": 0.15, "dimensions_of_bonding": 3, "is_polar": true, "nearest_neighbours_Å": {"Ni–As": 2.35, "Pd–As": 2.49, "Ti–As": 2.5, "Hf–Ni": 2.71, "Zr–As": 2.71}, "neighbours": {"Hf": "5 Ni (1 at 2.71, 2 at 2.80 and 2 at 2.92 Å), 5 As (2 at 2.73, 1 at 2.75 and 2 at 2.79 Å), 1 Pd at 3.10 Å and 2 Zr at 3.39 Å [1 more As at 3.42 Å]", "Zr": "5 As (2 at 2.71, 1 at 2.85 and 2 at 2.86 Å), 4 Ni (1 at 2.72, 2 at 2.83 and 1 at 3.07 Å), 2 Pd at 2.93 Å, 2 Ti at 3.30 and 3.36 Å and 2 Hf at 3.39 Å [1 more As at 3.62 Å]", "Ti": "5 As (1 at 2.50, 2 at 2.62 and 2 at 2.70 Å), 4 Ni (1 at 2.89, 2 at 3.03 and 1 at 3.07 Å), 2 Pd at 2.93 Å and 2 Zr at 3.30 and 3.36 Å", "Ni1": "4 As (1 at 2.42, 2 at 2.43 and 1 at 2.48 Å), 2 Ni at 2.61 Å, 1 Hf at 2.71 Å, 2 Zr at 2.83 Å and 2 Ti at 3.03 Å [NiAs₄ tetrahedron, angles 102 to 114°]", "Ni2": "4 As (3 at 2.35 and 1 at 2.50 Å), 2 Ni at 2.61 Å, 1 Zr at 2.72 Å, 2 Hf at 2.80 Å and 1 Ti at 3.07 Å [NiAs₄ tetrahedron, angles 104 to 116°]", "Ni3": "4 As (1 at 2.38, 2 at 2.43 and 1 at 2.51 Å), 2 Pd at 2.80 Å, 1 Ti at 2.89 Å, 2 Hf at 2.92 Å and 1 Zr at 3.07 Å", "Pd": "4 As (2 at 2.49, 1 at 2.51 and 1 at 2.59 Å), 2 Ni at 2.80 Å, 2 Ti at 2.93 Å, 2 Zr at 2.93 Å and 1 Hf at 3.10 Å", "As1": "3 Ni (2 at 2.35 and 1 at 2.48 Å), 1 Pd at 2.59 Å, 2 Ti at 2.62 Å and 2 Zr at 2.86 Å", "As2": "3 Ni (1 at 2.42 and 2 at 2.43 Å), 1 Pd at 2.51 Å, 2 Ti at 2.70 Å, 2 Zr at 2.71 Å and 1 Hf at 2.75 Å", "As3": "2 Ni at 2.35 and 2.51 Å, 2 Pd at 2.49 Å, 2 Hf at 2.73 Å and 1 Zr at 2.85 Å", "As4": "4 Ni (1 at 2.38, 2 at 2.43 and 1 at 2.50 Å), 1 Ti at 2.50 Å and 2 Hf at 2.79 Å"}, "shortest_distances_of_other_pairs_Å": {"Hf–Hf": 3.8, "Zr–Zr": 3.8, "Ti–Ti": 3.8, "Pd–Pd": 3.8}, "lowest_mixture_of_other_formulas": [{"formula": "Ti3Ni4As4", "space_group": "Pm", "share_of_atoms": 0.333, "formation_energy_eV_per_atom": -0.76, "structure_is_from": "OQMD"}, {"formula": "Zr2Ni3As3", "space_group": "Pnma", "share_of_atoms": 0.327, "formation_energy_eV_per_atom": -0.861, "structure_is_from": "OQMD"}, {"formula": "Hf3Pd4As4", "space_group": "Pm", "share_of_atoms": 0.191, "formation_energy_eV_per_atom": -0.847, "structure_is_from": "OQMD"}, {"formula": "Hf3Ni3As4", "space_group": "I-43d", "share_of_atoms": 0.096, "formation_energy_eV_per_atom": -0.851, "structure_is_from": "Alexandria"}, {"formula": "HfPd3", "space_group": "P6_3/mmc", "share_of_atoms": 0.029, "formation_energy_eV_per_atom": -0.881, "structure_is_from": "the Materials Project"}, {"formula": "HfZr3As4", "space_group": "P3m1", "share_of_atoms": 0.024, "formation_energy_eV_per_atom": -1.288, "structure_is_from": "OQMD"}], "energy_above_that_mixture_meV_per_atom": 28}, "notes_on_the_results": {"notes": ["Through its 5 As, Hf shares edges with 2 Hf, 2 Zr, 5 Ni and 1 Pd, and corners with 4 Ti, 5 Ni and 3 Pd. Through its 5 As, Zr shares edges with 2 Hf, 2 Zr, 2 Ti, 4 Ni and 2 Pd, and corners with 4 Ti, 6 Ni and 2 Pd. Through its 5 As, Ti shares edges with 2 Zr, 2 Ti, 4 Ni and 2 Pd, and corners with 4 Hf, 4 Zr and 8 Ni. Through its 4 As, Ni1 shares edges with 1 Hf, 2 Zr, 2 Ti and 2 Ni, and corners with 3 Hf, 2 Ti, 6 Ni (Ni–As–Ni 102 to 129°) and 2 Pd. Through its 4 As, Ni2 shares edges with 2 Hf, 1 Zr, 1 Ti and 2 Ni, and corners with 3 Zr, 3 Ti, 4 Ni (Ni–As–Ni 108 to 129°) and 4 Pd. Through its 4 As, Ni3 shares edges with 2 Hf, 1 Zr, 1 Ti and 2 Pd, and corners with 2 Hf, 3 Zr, 3 Ti and 8 Ni (Ni–As–Ni 102 to 129°). Through its 4 As, Pd shares edges with 1 Hf, 2 Zr, 2 Ti and 2 Ni, and corners with 3 Hf, 2 Zr, 6 Ni and 2 Pd (Pd–As–Pd 99°).", "No lower state came from starting with parallel or opposed spins.", "It has no gap, as the valence and conduction bands overlap, by at least 0.25 eV.", "With spin–orbit coupling it has no gap, as the valence and conduction bands overlap by at least 0.22 eV. Without it there is none, as they overlap by at least 0.25 eV. The two overlaps come from different k-points, so a change in them needn't all be the coupling's."]}, "run_times": {"relaxation_and_ground_state": ["The learned potential PET-OMat, first guess at the structure, which DFT may not use (11 atoms): 10 s on 4 vCPUs (AMD EPYC).", "r²SCAN single point, 4 runs (11 atoms): from 22 s (180 k-points, light settings) to 32 s (48 k-points, spin-polarised) on 4 vCPUs (AMD EPYC), summing to 1.9 min.", "r²SCAN single point, 8 runs: from 15 s (11 atoms, 192 k-points, spin-polarised, light settings) to 41 s (22 atoms, 96 k-points, spin-polarised, light settings) on 16 vCPUs (AMD EPYC), summing to 3.7 min.", "r²SCAN relaxation (11 atoms, 210 k-points, 6 steps): 27 s on 16 vCPUs (AMD EPYC).", "r²SCAN single point with band energies, 2 runs (11 atoms, 252 k-points): 33 s (bands at 358 k-points) and 63 s (bands at 1,166 k-points) on 16 vCPUs (AMD EPYC).", "r²SCAN single point with band energies (11 atoms, 252 k-points, bands at 20 k-points): 43 s on 4 vCPUs (AMD EPYC).", "r²SCAN single point with density of states (11 atoms, 96 k-points, 768-point k-mesh for the density of states): 29 s on 16 vCPUs (AMD EPYC).", "r²SCAN+SOC single point with density of states (11 atoms, 96 k-points, 768-point k-mesh for the density of states): 67 s on 16 vCPUs (AMD EPYC).", "r²SCAN+SOC single point with band energies (11 atoms, 96 k-points, bands at 15 k-points): 34 s on 16 vCPUs (AMD EPYC).", "Together these used 2.3 vCPU-hours."]}}